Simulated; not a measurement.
{"title": "SbH₃(g) → SbH₂* + H*, at two top atoms that face each other across a trough (bare Si and bare Si) on otherwise H-covered Si(110)", "sort": "dissociative adsorption", "process": "epitaxy on Si from the vapour, or its doping, pretreatment or contamination", "equation": "SbH₃(g) → SbH₂* + H*", "surface": "H-covered Si(110): unreconstructed. Each dangling bond bears H, except at the reacting site. The site is two top atoms that face each other across a trough (Si and Si), which are bare. What it costs to uncover a site isn't counted. In the equation, * marks a group on the surface.", "molecules": ["stibine"], "series": [{"series": "dissociative adsorption, as the site changes (reaction: SbH₃(g) → SbH₂* + H*; crystal: Si; face: (110); cover of the other sites: H)", "what_changes": "the site", "here": "at two top atoms that face each other across a trough (bare Si and bare Si)"}, {"series": "dissociative adsorption, as the reaction changes (crystal: Si; face: (110); cover of the other sites: H; at two top atoms that face each other across a trough (bare Si and bare Si))", "what_changes": "the reaction", "here": "SbH₃(g) → SbH₂* + H*"}], "method": {"slab": "The slab has 5 atomic layers, and was built at the bulk's r²SCAN+rVV10 lattice constants. Its lowest layer is held, as is the underside's ending of H. The top's reconstruction and cover were chosen, and weren't tested against others. For this record DFT relaxed all but the 24 held atoms of the slab's 82 (Si₆₀H₂₂), in a periodic cell of 11.53 by 10.87 Å at 90° (1.25 nm²) that is 27.5 Å high.", "dft": "Plane-wave PAW DFT in our DFT code, with a cutoff of 510 eV (around which the plane waves fade out), a 2×2 mesh of k-points shifted from Γ by 0.5 and 0.5 of a step, Gaussian smearing of 0.02 eV and a dipole correction. Each gas is one molecule in a box, at the same cutoff. Structures were converged on r²SCAN+rVV10's own forces, to 0.03 eV/Å unless a doubt says otherwise, by our optimiser, in which a learned potential only chooses the next point. Each energy is then a single point with a search for lower electronic states, magnetic ones included. The values in HSE06-D3(BJ), rev-vdW-DF2, RPBE and ωB97M-V are such single points on r²SCAN+rVV10's structures, and not those methods' own minima or saddles. RPBE has no dispersion term, so can put a state that dispersion binds, as it does a large adsorbed molecule, far too high.", "search": "Paths were searched with the potential PET-MAD (PET-MAD-S 1.6, learned from r²SCAN without spin), with D3(BJ) added. From 2 choices of reacting atoms it relaxed 104 poses with the bonds half made, tried to climb from 14 of them to saddles, and drove the bonds from 10 other starts, and found 9 paths, repeats included. 3 of the lowest paths were then tried in DFT. The record gives one that runs downhill from the gas if there is one, and otherwise the lowest, preferring those without side reactions. A lower path, or another reaction altogether, may exist. Any barrier between the gas and the path's start wasn't searched for in DFT.", "zero_point_terms": "They are harmonic, from the vibrations of 16 atoms at and around the reacting bonds, with all the others held. Each is for r²SCAN+rVV10's own states, and needn't suit a method whose value is between others."}, "known_errors": ["This sort of step missed our check against measurements. Against 3 measured activation energies of hydrides' and HCl's sticking on Si(001) and Ge(001), with zero-point terms added and the lowest of our mechanisms for each, r²SCAN+rVV10 was off by 0.33 eV on average (98% of their mean size), and too low in each. On the same structures the error was 0.26 eV (77%) in HSE06-D3(BJ), 0.21 eV (62%) in rev-vdW-DF2, 0.19 eV (57%) in RPBE. An apparent activation energy of sticking is only a rough measure of the saddle's energy from the gas.", "In 94 random steps of this kind, a second search with two to four times the tries found a path more than 0.1 eV lower, or one with no barrier, in 6, where barriers averaged 1.0 eV. Six slower ones hadn't ended, and neither search can find a mechanism that wasn't among its routes.", "On our structures, mostly of non-metals, VASP's single points repeated 133 of r²SCAN+rVV10's barriers to 0.008 eV on average (1% of their mean size), and 159 reaction energies to 0.012 eV (1%). A finer k-mesh moved such values by under 0.01 eV on average (under 1%), and by 0.17 eV at most.", "Energies are electronic ones, extrapolated to no smearing, with no zero-point, thermal or entropy terms and no spin–orbit coupling. They hold for this slab and coverage, and the slab's size wasn't varied for this case."], "reacting_bonds": {"site_and_mechanism": "SbH₂ goes to a surface Si atom and H to the other", "bonds_to_form": ["Sb83–Si5", "H84–Si8"], "bonds_to_break": ["Sb83–H84"]}, "outcome": "No barrier was found along this path. DFT followed it downhill to the reacted state. It starts 0.19 eV below the reactants apart, with the gas's nearest atom 3.3 Å from one of the surface's. That took a rough scan of the bonds' lengths out of a shallow minimum, which rose by no more than 0.01 eV.", "values": [{"quantity": "barrier from the path's start to its end", "definition": "No saddle was found, in r²SCAN+rVV10. The other methods didn't test that.", "eV": {"r²SCAN+rVV10": 0.0}}, {"quantity": "reaction energy", "definition": "The energy of the path's end less that of the reactants apart. It's negative where the step releases energy. The product is the minimum in which this path ends, and may not be the lowest.", "eV": {"r²SCAN+rVV10": -2.7, "HSE06-D3(BJ)": -2.91, "rev-vdW-DF2": -2.66, "RPBE": -2.09, "ωB97M-V": -3.09}, "agreement": "The slab's 4 methods with dispersion agree on the sign, and span 0.43 eV, or 16% of r²SCAN+rVV10's value. RPBE, without dispersion, has the same sign as r²SCAN+rVV10.", "zero_point_term_to_add_eV": {"r²SCAN+rVV10": 0.09}}, {"quantity": "reaction energy to the lowest product found", "definition": "The same equation's energy, to the lowest product of a separate search over sites and conformers, which a learned potential proposed and DFT relaxed. No path to that product was calculated. This case's series take this value. Its route or site, before it relaxed: SbH₂ goes to a surface Si atom and H to the other. In it Si5 is bonded to Si2, Si3, Si17 and Sb83; Si8 is bonded to H84, Si10, Si11 and Si20; Sb83 is bonded to H86, H85 and Si5; H84 is bonded to Si8.", "eV": {"r²SCAN+rVV10": -2.78, "HSE06-D3(BJ)": -3.0, "rev-vdW-DF2": -2.75, "RPBE": -2.19, "ωB97M-V": -3.17}, "agreement": "The slab's 4 methods with dispersion agree on the sign, and span 0.42 eV, or 15% of r²SCAN+rVV10's value. RPBE, without dispersion, has the same sign as r²SCAN+rVV10."}], "states": {"about": "All of these are r²SCAN+rVV10's, unless a key names another method. An atom's number is its place in the cell, and a bonded neighbour is any atom within about 1.3 times the sum of the covalent radii, which at a saddle can be a mere contact. Energies count from the surface before the step, with any arriving gas far away. Stiff vibrations are the harmonic ones above 1300 cm⁻¹, of the atoms around the reacting bonds alone. Bader's charges are left out where their basins were doubtful, and on a slab with covalent bonds between like atoms, where their signs can mislead. Löwdin's are on another scale, and are too positive by the electrons that their orbitals miss, as their mean shows. Atoms' moments are Hirshfeld's. A slab's gap and edges are those of the whole thin slab at its k-points, surface states and underside included, so they aren't the material's own. Those points omit Γ, so they can overstate even the slab's gap, and serve only to compare states. Where a molecule has no bound empty level, its LUMO is a state of its box. The dipole is the whole cell's, and is positive where its positive end is on top.", "in_order": [{"state": "the surface before the step", "is": "a minimum", "stiff_vibrations_per_cm": [2148, 2149, 2152, 2157], "bonded_neighbours_Å": {"Si5": "Si2 2.33, Si17 2.33, Si3 2.33", "Si8": "Si11 2.33, Si20 2.33, Si10 2.33"}, "loewdin_charges_e": {"Si5": 0.02, "Si8": 0.02, "mean of all atoms": 0.04}, "moments_muB": {"cell": 0.0, "Si8": -0.57, "Si5": 0.57}, "gap_eV": {"r²SCAN+rVV10": 1.21, "HSE06-D3(BJ)": 1.55}, "band_edges_from_the_vacuum_eV": {"r²SCAN+rVV10": {"highest_filled": -5.09, "lowest_empty": -3.88}, "HSE06-D3(BJ)": {"highest_filled": -5.27, "lowest_empty": -3.73}}, "dipole_e_Å": -0.02}, {"state": "the arriving gas", "is": "a molecule of SbH₃", "lengths_Å": {"Sb83–H84": 1.71}, "stiff_vibrations_per_cm": [1952, 1958, 1958], "bonded_neighbours_Å": {"Sb83": "H86 1.71, H85 1.71, H84 1.71", "H84": "Sb83 1.71"}, "loewdin_charges_e": {"Sb83": 0.31, "H84": -0.06, "mean of all atoms": 0.04}, "homo_lumo_gap_eV": {"r²SCAN+rVV10": 6.06, "HSE06-D3(BJ)": 6.45}}, {"state": "the path's start", "is": "no minimum, but the point from which DFT's free relaxation began, as the potential's search placed it", "energy_eV": -0.19, "lengths_Å": {"Sb83–Si5": 4.19, "H84–Si8": 3.86, "Sb83–H84": 1.71}}, {"state": "the path's end", "is": "a minimum", "energy_eV": -2.7, "lengths_Å": {"Sb83–Si5": 2.62, "H84–Si8": 1.49, "Sb83–H84": 3.28}, "stiff_vibrations_per_cm": [1924, 1973, 2140, 2141, 2149, 2151, 2160], "bonded_neighbours_Å": {"Si5": "Si2 2.34, Si3 2.34, Si17 2.36, Sb83 2.62", "Si8": "H84 1.49, Si10 2.34, Si20 2.35, Si11 2.35", "Sb83": "H86 1.70, H85 1.71, Si5 2.62", "H84": "Si8 1.49"}, "loewdin_charges_e": {"Si5": 0.0, "Si8": 0.14, "Sb83": 0.25, "H84": -0.06, "mean of all atoms": 0.04}, "gap_eV": {"r²SCAN+rVV10": 2.05, "HSE06-D3(BJ)": 2.49}, "dipole_e_Å": 0.01}]}, "structures": {"about": "Positions in Å of the reacting groups and the atoms that hold them, with the vacuum along +z. The slab is periodic in its plane, so two bonded atoms may be printed a cell apart. The minima and saddles are r²SCAN+rVV10's.", "the path's start": "Si2 3.84 1.39 14.90; Si3 7.68 1.38 14.89; Si5 5.76 2.71 14.85; Si8 3.85 6.82 14.82; Si10 1.92 8.13 14.90; Si11 5.77 8.13 14.89; Si17 5.77 4.08 12.97; Si20 3.84 5.42 12.96; Sb83 4.91 4.23 18.66; H84 5.27 5.86 18.27; H85 6.50 3.98 19.23; H86 4.40 4.69 20.23", "the path's end": "Si2 3.84 1.34 14.85; Si3 7.68 1.36 14.87; Si5 5.76 2.69 14.92; Si8 3.82 6.82 14.87; Si10 1.91 8.17 14.86; Si11 5.77 8.13 14.90; Si17 5.77 4.09 13.02; Si20 3.84 5.44 12.97; Sb83 5.63 3.61 17.36; H84 3.74 5.95 16.09; H85 7.32 3.40 17.58; H86 5.86 5.25 16.98"}, "run_times": ["relaxations with the learned potential PET-MAD and D3(BJ) (82 atoms): 25 s on 8 vCPUs (AMD EPYC).", "r²SCAN+rVV10 relaxation in our DFT code, with the learned potential PET-MAD choosing the steps, 10 runs (82 to 86 atoms): 34 to 513 s each on 16 vCPUs (AMD EPYC).", "r²SCAN+rVV10 single point in our DFT code, with a search for lower electronic states, 12 runs (82 to 86 atoms): 90 to 361 s each on 16 vCPUs (AMD EPYC, AMD EPYC 9755).", "search for the step's paths with the learned potential PET-MAD and D3(BJ) (86 atoms): 1,230 s on 16 vCPUs (AMD EPYC).", "r²SCAN+rVV10 relaxation of a molecule in our DFT code, with the learned potential PET-MAD choosing the steps (4 atoms): 17 s on 8 vCPUs (AMD EPYC).", "r²SCAN+rVV10 single point of a molecule in our DFT code, with a search for lower electronic states (4 atoms): 16 s on 8 vCPUs (AMD EPYC).", "r²SCAN+rVV10 search for saddles and their ends in our DFT code, with the learned potential PET-MAD choosing the steps (86 atoms): 3,279 s on 16 vCPUs (Intel Xeon).", "search for the lowest product with the learned potential PET-MAD and D3(BJ) (86 atoms): 154 s on 16 vCPUs (AMD EPYC).", "rev-vdW-DF2 single point in our DFT code, with a search for lower electronic states, 3 runs (82 to 86 atoms): 59 to 83 s each on 16 vCPUs (AMD EPYC, AMD EPYC 9755).", "RPBE single point in our DFT code, with a search for lower electronic states, 3 runs (82 to 86 atoms): 40 to 82 s each on 16 vCPUs (AMD EPYC, AMD EPYC 9755).", "HSE06-D3(BJ) single point in our DFT code, with a search for lower electronic states (86 atoms): 16 s on one H100.", "ωB97M-V single point in our DFT code, with a search for lower electronic states (86 atoms): 45 s on one H100.", "rev-vdW-DF2 single point of a molecule in our DFT code, with a search for lower electronic states (4 atoms): 13 s on 8 vCPUs (AMD EPYC).", "RPBE single point of a molecule in our DFT code, with a search for lower electronic states (4 atoms): 8 s on 8 vCPUs (AMD EPYC).", "HSE06-D3(BJ) single point of a molecule in our DFT code, with a search for lower electronic states (4 atoms): 15 s on 8 vCPUs (AMD EPYC).", "ωB97M-V single point of a molecule in our DFT code, with a search for lower electronic states (4 atoms): 74 s on 8 vCPUs (Intel Xeon).", "HSE06-D3(BJ) single point in our DFT code, with a search for lower electronic states, 2 runs (82 to 86 atoms): 15 to 16 s each on one H200.", "ωB97M-V single point in our DFT code, with a search for lower electronic states, 2 runs (82 to 86 atoms): 40 to 44 s each on one H200.", "r²SCAN+rVV10 force constants by finite differences in our DFT code, 2 runs (82 to 86 atoms): 975 to 1,611 s each on 16 vCPUs (AMD EPYC).", "r²SCAN+rVV10 force constants by finite differences in our DFT code (4 atoms): 52 s on 8 vCPUs (AMD EPYC)."]}